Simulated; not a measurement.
{"material": "amorphous SiO₂/largely crystalline HfO₂ with an oxide layer of Pa", "family": "dipole layers between amorphous silica and largely crystalline hafnia", "design": {"dopant": "Pa", "codopant": null, "share": 50}, "added_cations_1e14_per_cm2": {"Pa": 7.26}, "method": "Learned potentials made this structure. NEP89 quenched the two films, and PET-MAD relaxed them, and then, with every mass set to 25 u, melted the middle of the stack at 5000 K, held it at 3200 K for 4.5 ps, cooled it to 1400 K in 9 ps and then to 100 K, and relaxed it. r²SCAN at 500 eV (PAW, Γ point, dipole correction) then relaxed it for up to 12 steps, towards 0.12 eV/Å. Atoms tagged 0 stayed where the potentials put them, and those tagged 2 moved as one body. The undoped stacks' and crystalline oxides' values were calculated beforehand in the DFT code, with the same PAW files. A threshold shift is the vacuum step of a blank, which is the same stack with a layer of HfO₂, less this stack's.", "check_against_measurements": "This method missed its check: for six elements, differences between mean shifts were 0.32 V off, where 0.25 was allowed and predicting no change gives 0.44. That supports a large change's direction, and not its size. The other quantities are unchecked. No measured shift was compared for Pa.", "limits": "There is no silicon channel, gate metal or fixed charge, and the layer was put at the interface by hand. The potentials have no explicit long-range electrostatics. PET-MAD's energies favour large dipoles more than r²SCAN's do, so it probably exaggerates differences between layers. The slab's free faces can set its gap. The melt's height is fixed by an assumed volume for each oxide, which the added thickness mostly repeats.", "note": "This is one small glass. Its step scatters from glass to glass by 0.6 to 1.2 V, depending on the layer, so only the mean of many is a prediction. A state's shares are as the DFT code divides it among the atoms, and another division would give other shares.", "zero_of_the_shifts": "The blank only adds HfO₂ to HfO₂, which should shift nothing, yet its vacuum step lies 0.26 ± 0.05 V from that of the stack with no layer, for an unknown cause. So the zero of these shifts is unsure by about that much, and those from the blank were mostly more negative than the measured ones.", "threshold_shift_of_all_cells_V": {"mean": -0.263, "standard_error": 0.056, "cells": 127, "mean_from_the_stack_with_no_layer": 0.001}, "r2SCAN": {"vacuum_step_hafnia_less_silica_eV": -1.578, "slab_gap_eV": 2.732, "highest_filled_state_shares": {"O": 0.93, "Si": 0.01, "Hf": 0.02, "Pa": 0.04}, "lowest_empty_state_shares": {"O": 0.1, "Si": 0.0, "Hf": 0.0, "Pa": 0.9}, "threshold_shift_V": 0.155, "largest_force_left_eV_per_angstrom": 0.096, "dopants": {"Pa": {"effective_coordination_number": 5.23, "oxygen_bond_angstrom": 2.177, "share_of_its_oxygens_on_Si": 0.43, "share_of_its_oxygens_on_Hf": 0.43}}, "Si_O_Si_bridges": 40, "oxygens_on_one_Si": 16, "O_O_bonds": 0}, "structure_from_the_learned_potentials": {"cell_angstrom": [10.5, 10.5, 30.0], "elements": "O O Si O O O O O O Si Si O Si Si Si O O O Si O O O Si O O O Si Si O O Si O O O Si O Si O O Si O O O O O Si O Si O Si Si O O Si Si Si O O O O O Si O O O O Si Si O O O O Hf Hf O Hf O O Hf O Hf O O Hf Hf O Hf O Hf O O O O O O Hf O O O O O Hf O Hf O O Hf Hf O O Hf O O O O O O O O O Hf O O O O Hf O O Hf Hf Hf O O Hf O Hf Hf O O O O O Hf O Pa O O O O O Pa O O Pa O O O O Pa O O Pa O O Pa O O Pa O Pa O O", "tags": "1000010001111101010001000001111010010001110111011001110010010001001010101112121211112221212222111111221111212121222121221211221211112222222211221111111111111111111111111111", "positions_angstrom": [[5.602, 4.576, 10.364], [2.27, 1.735, 8.561], [4.449, 5.534, 6.363], [8.019, 7.15, 5.371], [8.524, 3.012, 6.595], [2.502, 6.109, 10.776], [5.318, 6.712, 5.622], [0.569, 9.319, 8.811], [6.514, 10.289, 7.861], [2.738, 0.754, 9.774], [8.703, 6.654, 15.04], [5.88, 8.656, 9.962], [3.758, 4.097, 13.749], [4.362, 1.629, 12.014], [6.81, 8.898, 8.678], [8.306, 0.422, 18.894], [5.598, 1.404, 5.998], [8.331, 9.028, 9.288], [6.651, 0.181, 6.263], [6.735, 7.722, 7.568], [9.37, 0.597, 8.014], [8.32, 8.321, 18.781], [8.494, 4.187, 7.708], [1.124, 5.967, 8.486], [9.398, 8.479, 7.062], [2.342, 7.92, 7.34], [1.857, 1.486, 6.973], [9.575, 3.775, 10.373], [4.05, 1.416, 10.453], [3.72, 5.554, 13.061], [2.187, 5.179, 16.126], [7.057, 4.287, 8.408], [5.96, 1.849, 12.189], [2.818, 5.676, 6.269], [5.484, 4.293, 8.753], [5.094, 3.798, 14.64], [4.62, 2.615, 6.496], [8.17, 0.663, 5.826], [8.886, 5.684, 7.292], [5.775, 8.04, 11.459], [0.895, 2.059, 14.013], [0.357, 9.621, 13.965], [1.88, 10.378, 6.741], [4.236, 7.72, 11.756], [9.462, 2.473, 11.32], [1.051, 5.904, 10.107], [4.791, 5.529, 7.958], [3.032, 6.739, 12.174], [6.16, 9.137, 12.612], [1.972, 9.331, 7.974], [1.638, 6.504, 7.02], [0.507, 4.482, 10.652], [3.566, 2.893, 12.679], [6.893, 5.097, 11.289], [9.27, 1.555, 6.691], [6.573, 7.714, 5.949], [9.382, 6.582, 16.516], [0.367, 1.914, 6.414], [4.869, 4.063, 5.763], [9.694, 9.711, 11.659], [4.868, 2.918, 8.097], [9.285, 6.987, 6.409], [3.149, 9.836, 8.966], [3.53, 5.514, 17.001], [9.59, 3.572, 8.736], [6.321, 9.27, 5.476], [5.164, 9.94, 13.646], [9.541, 9.507, 8.318], [1.634, 0.66, 10.962], [3.066, 2.214, 6.176], [1.87, 7.571, 12.954], [0.346, 6.641, 6.018], [4.91, 4.586, 20.456], [8.225, 4.469, 20.519], [6.622, 8.512, 20.811], [3.112, 0.728, 23.092], [6.655, 0.556, 20.897], [8.362, 9.82, 22.613], [4.894, 9.767, 20.47], [6.611, 7.414, 24.627], [10.069, 1.492, 18.977], [7.235, 9.301, 16.404], [10.113, 5.357, 20.876], [6.715, 1.867, 19.204], [10.112, 5.975, 23.103], [3.108, 4.601, 24.577], [8.365, 3.311, 24.2], [4.749, 0.876, 19.139], [4.863, 8.562, 24.198], [5.496, 8.927, 18.635], [1.363, 7.092, 22.811], [4.86, 1.846, 22.807], [4.862, 7.094, 22.809], [3.11, 9.852, 24.56], [8.215, 5.744, 18.94], [8.385, 9.596, 20.481], [7.301, 5.861, 15.053], [1.33, 0.328, 18.966], [10.058, 0.486, 20.896], [7.47, 3.222, 15.726], [10.11, 7.414, 24.626], [3.112, 5.975, 23.104], [3.047, 0.428, 20.985], [1.519, 4.574, 20.48], [8.759, 1.014, 13.989], [10.11, 8.387, 20.574], [6.611, 5.978, 23.1], [2.843, 1.711, 19.204], [10.116, 2.161, 24.62], [1.476, 5.793, 18.879], [8.362, 8.565, 24.198], [5.784, 3.761, 18.399], [8.367, 4.57, 22.62], [1.366, 1.845, 22.801], [1.357, 9.817, 22.613], [6.497, 3.261, 20.755], [6.614, 9.857, 24.57], [2.918, 2.122, 17.295], [4.867, 9.818, 22.614], [10.117, 4.604, 24.578], [1.392, 9.46, 20.433], [3.112, 2.158, 24.627], [6.667, 5.809, 20.957], [0.959, 2.839, 19.616], [4.858, 4.568, 22.621], [4.861, 3.311, 24.202], [5.987, 0.514, 14.588], [6.612, 4.604, 24.572], [3.09, 7.114, 18.55], [6.63, 7.17, 19.246], [1.402, 2.308, 16.012], [3.103, 5.702, 21.065], [8.36, 7.094, 22.809], [10.114, 0.726, 23.094], [6.612, 2.164, 24.623], [1.362, 8.561, 24.198], [6.612, 0.728, 23.095], [3.114, 7.412, 24.629], [10.111, 9.855, 24.568], [8.363, 1.845, 22.807], [2.566, 4.117, 14.863], [3.349, 3.356, 20.224], [1.365, 3.31, 24.199], [1.362, 4.566, 22.618], [10.025, 7.048, 18.527], [8.617, 8.234, 14.469], [6.744, 6.722, 11.539], [9.679, 6.174, 13.781], [8.37, 4.856, 10.653], [3.402, 8.492, 17.101], [6.098, 4.844, 16.548], [6.368, 1.238, 17.232], [1.034, 4.194, 16.693], [6.988, 2.554, 13.891], [6.947, 4.315, 12.683], [0.06, 7.049, 10.702], [2.237, 0.238, 15.607], [1.694, 6.688, 15.68], [9.018, 10.132, 15.686], [4.427, 9.019, 14.759], [1.267, 8.227, 18.681], [2.041, 8.799, 15.388], [8.61, 2.924, 19.297], [4.774, 6.261, 19.31], [10.043, 7.893, 12.573], [4.007, 0.266, 12.838], [10.266, 1.494, 16.907], [5.336, 10.067, 16.804], [6.251, 6.689, 17.27], [0.11, 0.964, 12.509], [3.253, 8.49, 20.191], [10.474, 9.094, 16.573]]}, "structure_after_r2SCAN": {"cell_angstrom": [10.5, 10.5, 30.0], "elements": "O O Si O O O O O O Si Si O Si Si Si O O O Si O O O Si O O O Si Si O O Si O O O Si O Si O O Si O O O O O Si O Si O Si Si O O Si Si Si O O O O O Si O O O O Si Si O O O O Hf Hf O Hf O O Hf O Hf O O Hf Hf O Hf O Hf O O O O O O Hf O O O O O Hf O Hf O O Hf Hf O O Hf O O O O O O O O O Hf O O O O Hf O O Hf Hf Hf O O Hf O Hf Hf O O O O O Hf O Pa O O O O O Pa O O Pa O O O O Pa O O Pa O O Pa O O Pa O Pa O O", "tags": "1000010001111101010001000001111010010001110111011001110010010001001010101112121211112221212222111111221111212121222121221211221211112222222211221111111111111111111111111111", "positions_angstrom": [[5.6, 4.553, 10.362], [2.27, 1.735, 8.561], [4.449, 5.534, 6.363], [8.019, 7.15, 5.371], [8.524, 3.012, 6.595], [2.578, 6.018, 10.768], [5.318, 6.712, 5.622], [0.569, 9.319, 8.811], [6.514, 10.289, 7.861], [2.793, 0.758, 9.738], [8.8, 6.514, 14.838], [5.866, 8.628, 9.935], [3.923, 4.014, 13.617], [4.502, 1.577, 11.86], [6.81, 8.898, 8.678], [8.72, 0.342, 18.556], [5.598, 1.404, 5.998], [8.329, 9.035, 9.288], [6.651, 0.181, 6.263], [6.735, 7.722, 7.568], [9.37, 0.597, 8.014], [8.688, 8.278, 18.446], [8.494, 4.187, 7.708], [1.124, 5.967, 8.486], [9.398, 8.479, 7.062], [2.342, 7.92, 7.34], [1.857, 1.486, 6.973], [9.588, 3.784, 10.364], [4.154, 1.411, 10.312], [3.935, 5.497, 12.988], [2.41, 4.993, 16.068], [7.057, 4.287, 8.408], [6.101, 1.727, 12.068], [2.818, 5.676, 6.269], [5.484, 4.293, 8.753], [5.23, 3.656, 14.523], [4.62, 2.615, 6.496], [8.17, 0.663, 5.826], [8.886, 5.684, 7.292], [5.819, 7.998, 11.417], [1.145, 1.922, 13.85], [0.503, 9.562, 13.931], [1.88, 10.378, 6.741], [4.271, 7.716, 11.72], [9.484, 2.485, 11.335], [1.114, 5.873, 10.096], [4.791, 5.529, 7.958], [3.156, 6.65, 12.14], [6.25, 9.104, 12.538], [1.972, 9.331, 7.974], [1.638, 6.504, 7.02], [0.533, 4.469, 10.641], [3.728, 2.854, 12.518], [6.912, 5.059, 11.256], [9.27, 1.555, 6.691], [6.573, 7.714, 5.949], [9.533, 6.348, 16.269], [0.367, 1.914, 6.414], [4.869, 4.063, 5.763], [9.799, 9.657, 11.645], [4.868, 2.918, 8.097], [9.285, 6.987, 6.409], [3.149, 9.836, 8.966], [3.874, 5.315, 16.741], [9.59, 3.572, 8.736], [6.321, 9.27, 5.476], [5.186, 9.897, 13.495], [9.541, 9.507, 8.318], [1.716, 0.68, 10.949], [3.066, 2.214, 6.176], [2.012, 7.422, 13.021], [0.346, 6.641, 6.018], [5.328, 4.491, 20.14], [8.636, 4.414, 20.229], [7.02, 8.444, 20.533], [3.511, 0.648, 22.783], [7.05, 0.488, 20.566], [8.76, 9.74, 22.304], [5.298, 9.692, 20.186], [7.009, 7.335, 24.317], [10.46, 1.426, 18.718], [7.317, 9.285, 16.082], [10.518, 5.265, 20.598], [7.129, 1.827, 18.906], [10.51, 5.896, 22.794], [3.506, 4.522, 24.268], [8.764, 3.231, 23.89], [5.124, 0.764, 18.8], [5.262, 8.483, 23.888], [5.865, 8.861, 18.369], [1.762, 7.012, 22.502], [5.259, 1.767, 22.497], [5.261, 7.014, 22.499], [3.508, 9.772, 24.251], [8.656, 5.748, 18.734], [8.768, 9.525, 20.168], [7.343, 5.857, 14.749], [1.72, 0.255, 18.67], [10.446, 0.412, 20.588], [7.611, 3.299, 15.491], [10.509, 7.334, 24.317], [3.511, 5.895, 22.794], [3.444, 0.371, 20.67], [1.903, 4.5, 20.191], [8.877, 0.897, 14.01], [10.473, 8.32, 20.231], [7.01, 5.898, 22.791], [3.218, 1.648, 18.951], [10.514, 2.082, 24.31], [1.845, 5.711, 18.579], [8.761, 8.486, 23.889], [6.147, 3.69, 18.189], [8.766, 4.49, 22.311], [1.765, 1.766, 22.492], [1.756, 9.738, 22.304], [6.916, 3.181, 20.484], [7.013, 9.778, 24.26], [3.362, 1.943, 17.006], [5.266, 9.739, 22.305], [10.515, 4.524, 24.268], [1.761, 9.391, 20.143], [3.511, 2.078, 24.317], [7.053, 5.729, 20.663], [1.36, 2.742, 19.36], [5.256, 4.488, 22.311], [5.26, 3.231, 23.892], [5.902, 0.523, 14.46], [7.011, 4.525, 24.262], [3.449, 7.024, 18.416], [7.039, 7.102, 18.973], [1.747, 2.098, 15.782], [3.483, 5.672, 20.714], [8.759, 7.015, 22.5], [10.512, 0.647, 22.784], [7.01, 2.085, 24.313], [1.761, 8.482, 23.888], [7.01, 0.649, 22.785], [3.513, 7.332, 24.32], [10.51, 9.776, 24.259], [8.762, 1.766, 22.497], [2.698, 4.033, 14.696], [3.737, 3.295, 19.94], [1.763, 3.231, 23.89], [1.761, 4.487, 22.309], [10.4, 7.02, 18.146], [8.84, 8.135, 14.388], [6.75, 6.672, 11.512], [9.759, 6.043, 13.566], [8.395, 4.869, 10.622], [3.766, 8.373, 16.91], [6.199, 4.85, 16.31], [6.778, 1.164, 16.946], [1.356, 3.92, 16.656], [7.12, 2.433, 13.767], [6.984, 4.192, 12.599], [0.185, 7.061, 10.696], [2.485, 0.064, 15.526], [1.841, 6.517, 15.812], [9.212, 10.011, 15.681], [4.464, 8.923, 14.558], [1.673, 8.161, 18.431], [2.275, 8.63, 15.314], [9.006, 2.854, 19.007], [5.192, 6.17, 18.99], [10.246, 7.846, 12.579], [4.071, 0.2, 12.623], [10.592, 1.295, 16.645], [5.486, 10.12, 16.66], [6.679, 6.606, 17.033], [0.146, 0.911, 12.416], [3.639, 8.422, 19.97], [10.681, 8.82, 16.47]]}, "run_times": ["melt and quench of 2 cells with the learned potential PET-MAD, 64 runs (172 atoms): 2,159 to 5,336 s each on 4 vCPUs (AMD EPYC, Intel Xeon).", "r²SCAN relaxation, 128 runs (172 atoms): 265 to 5,356 s each on 16 vCPUs (AMD EPYC, Intel Xeon).", "HSE06 single point, 4 runs (172 atoms): 489 to 1,378 s each on 16 vCPUs (AMD EPYC, Intel Xeon)."]}